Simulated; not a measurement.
{"formula": "NiTiO3", "space_group": "R-3", "property": "each d shell's own U and V, and the gap and moments with them", "method": {"name": "linear response for U and V in r²SCAN, starting from the crystal as relaxed in r²SCAN+U (U = 2.4 eV on Ni and 1.4 eV on Ti)", "program": "dft", "settings": {"element": "Ni"}, "run_in": "r²SCAN+U+V", "as_run": ["The DFT code calculated U and V by linear response in r²SCAN, from small finite shifts of the levels, in the ground state's magnetic order and with no atom moved, and repeated that until they were self-consistent."], "by_quantity": ["band gap, spin moment of Ni: r²SCAN with its own U and V"], "in_general": "U, the repulsion within a d shell, and V, that with the ligands' p shells, come from their occupations' response to shifted levels, self-consistently in r²SCAN, on the ground state's structure and magnetic order. A U belongs to its functional and orbitals, here the 2+ ions'. Gaps missed measured ones by 0.4 eV on average in chlorides, bromides and chalcogenides, and 1 in oxides. MnF₂'s is over 3 eV too narrow. The DFT code calculates the states, their responses and each U and V. Our own scripts take means, gaps and orbitals' shares from its outputs, and the middle of any V that it gives only as a range.", "caveats": ["U and V are calculated, but the orbitals on which they act were chosen here partly for giving gaps nearer to some measured ones, perhaps including this crystal's."]}, "notes": ["The DFT code calculated U and V by linear response in r²SCAN, from small finite shifts of the levels, in the ground state's magnetic order and with no atom moved, and repeated that until they were self-consistent."], "structure": {"cell": {"a": 5.042, "c": 13.797}, "sites": [["Ni", "6c", 0, 0, 0.1496], ["Ti", "6c", 0, 0, 0.356], ["O", "18f", 0.0157, 0.7015, 0.2533]], "relaxed_in": "r²SCAN+U (U = 2.4 eV on Ni and 1.4 eV on Ti)", "starting_structure": "a measured one from the Crystallography Open Database"}, "values": {"mean_U_by_linear_response_in_r²SCAN_in_eV": 7.2, "mean_V_to_the_ligands_by_linear_response_in_r²SCAN_in_eV": 0.96, "band_gap_by_r²SCAN+U+V_in_eV": 4.82, "band_gap_by_r²SCAN+U_with_its_own_U_and_no_V_in_eV": 4.36, "largest_moment_of_an_atom_by_r²SCAN+U+V_in_μB": 1.76}, "notes_on_the_results": {"notes": ["U: Ni 7.20 and Ti 5.75 eV. V: Ni–O 1.04 eV at 2.05 Å and 0.88 eV at 2.11 Å; Ti–O 1.19 eV at 1.87 Å and 0.94 eV at 2.10 Å.", "Raising the d levels of one Ni atom drives electrons out of its shell at 0.0411 per eV with the potential held, and at 0.0322 once the other electrons have responded. U is roughly the difference of those two rates' reciprocals.", "Occupations of the natural d orbitals, out of 1: Ni, 8.15 electrons, majority 1.00 × 5 and minority 0.99 × 3, 0.09 × 2; Ti, 1.90 electrons, 0.28 × 2, 0.13 × 3 of each spin.", "Band gap: U and V give 4.82 eV, the same U alone gives 4.36 eV, and plain r²SCAN gives 2.39 eV.", "Moments within atomic spheres, with U and V, with the same U alone and with neither, in turn: Ni 1.76, 1.78 and 1.63 μB.", "Within 0.3 eV of the k-mesh's band edges, the valence band is 86% O p, 9% Ni d and 3% Ti d, and the conduction band 83% Ti d, 8% O p and 5% Ni d. Here d is counted on the 2+ ions' orbitals. So large a U sinks the filled d levels too far: the top came out mostly O p even in oxides whose real top is a 3d shell's, such as LiCoO₂, so this can't show whether the real top is d or p."]}, "run_times": {"this_calculation": ["r²SCAN+U+V self-consistent Hubbard parameters by finite-difference linear response in the cell and a supercell, with ground states and bands (160 atoms, 4 k-points, spin-polarised): 89 min on 60 vCPUs (AMD EPYC)."]}}